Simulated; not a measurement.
{"formula": "Gd5Y11O24", "space_group": "P1", "property": "dielectric response", "method": {"name": "r²SCAN finite displacements for the vibrations and the Born charges, by forces and Berry phases, and HSE06 perturbation theory for the electronic permittivity, at 0 K, in its magnetic order", "program": "dft", "known_error": "In our tests of this method on magnetic insulators in which HSE06 gave a value, most of them with a U, the electronic permittivity was typically 5% from the measured one (12 crystals, whose mean errors reached 10%), and the static one typically 7% (15, many measured at room temperature, whose mean errors reached 21%)."}, "notes": ["Perturbation theory here doesn't take r²SCAN with spin, so the electronic permittivity is HSE06's, on the same structure.", "The indices and the reflectance, at normal incidence, hold well below the gap and above the vibrations, and the polarisability is by Clausius and Mossotti's relation. A single permittivity is a mean over directions, and the single index and the reflectance follow from the mean electronic permittivity. The principal indices are listed lowest first, and the birefringence is their spread.", "Tensors have x along a and y in the plane of a and b, and a Born tensor is that of the atom at its site's listed position, with a row for each direction of the field. An element's sites are numbered in the structure's order.", "The listed frequencies are harmonic, at Γ and transverse, with each degenerate set given once. Stability away from Γ wasn't calculated.", "The static permittivity is for a cell that keeps its shape, so it leaves out any part from a piezoelectric strain.", "The remaining notes are on the crystal's structure and ground state.", "The gap in r²SCAN is typically 20 to 30% too narrow, by our tests.", "r²SCAN can choose the wrong magnetic order, or give one to a crystal that really has none."], "caution": "The crystal's structure or ground state is in some doubt; see the notes after the results.", "values": {"static_permittivity": 13.0, "electronic_permittivity": 3.61, "ionic_permittivity": 9.42, "refractive_index": 1.9, "principal_refractive_indices": [1.899, 1.9, 1.9], "birefringence": 0.001, "reflectance_below_the_gap": 0.096, "electronic_polarisability_Å3_per_formula_unit": 67.5, "static_permittivity_tensor": [[13.0, 0.1, 0], [0.1, 13.1, 0], [0, 0, 13.0]], "electronic_permittivity_tensor": [[3.61, 0, 0], [0, 3.61, 0], [0, 0, 3.61]], "born_charges_e": [{"site": "Gd1", "mean": 3.72, "tensor": [[3.46, 0.04, -0.17], [0.04, 3.53, 0.1], [-0.11, 0.07, 4.17]]}, {"site": "Gd2", "mean": 3.72, "tensor": [[3.45, -0.15, -0.03], [-0.12, 3.94, -0.33], [-0.02, -0.37, 3.77]]}, {"site": "Gd3", "mean": 3.71, "tensor": [[4.01, 0.28, -0.2], [0.28, 3.57, -0.24], [-0.18, -0.21, 3.55]]}, {"site": "Gd4", "mean": 3.71, "tensor": [[3.43, 0.08, 0.15], [0.08, 4.14, 0.27], [0.13, 0.24, 3.56]]}, {"site": "Gd5", "mean": 3.71, "tensor": [[3.46, 0.11, 0.14], [0.08, 4.06, 0.24], [0.09, 0.22, 3.61]]}, {"site": "Y1", "mean": 3.64, "tensor": [[3.86, 0.03, 0.29], [0.01, 3.39, 0.11], [0.3, 0.1, 3.69]]}, {"site": "Y2", "mean": 3.64, "tensor": [[3.86, -0.28, -0.11], [-0.29, 3.68, 0.06], [-0.15, 0.09, 3.39]]}, {"site": "Y3", "mean": 3.64, "tensor": [[3.85, 0.22, -0.18], [0.26, 3.52, -0.17], [-0.16, -0.17, 3.54]]}, {"site": "Y4", "mean": 3.8, "tensor": [[4.1, -0.21, 0.39], [-0.14, 3.93, 0.54], [0.41, 0.51, 3.37]]}, {"site": "Y5", "mean": 3.8, "tensor": [[4.12, -0.2, -0.37], [-0.25, 3.97, -0.51], [-0.3, -0.51, 3.31]]}, {"site": "Y6", "mean": 3.64, "tensor": [[3.91, -0.31, -0.12], [-0.3, 3.65, 0.1], [-0.15, 0.11, 3.35]]}, {"site": "Y7", "mean": 3.65, "tensor": [[3.93, 0.06, 0.29], [0.04, 3.35, 0.1], [0.28, 0.13, 3.67]]}, {"site": "Y8", "mean": 3.64, "tensor": [[3.4, -0.15, 0], [-0.13, 3.85, -0.29], [0.03, -0.29, 3.69]]}, {"site": "Y9", "mean": 3.64, "tensor": [[3.38, 0.07, -0.13], [0.02, 3.41, 0.13], [-0.11, 0.1, 4.12]]}, {"site": "Y10", "mean": 3.79, "tensor": [[2.85, 0.01, 0.03], [0, 4.27, -0.04], [0.02, 0.03, 4.25]]}, {"site": "Y11", "mean": 3.8, "tensor": [[4.12, 0.44, 0.02], [0.43, 3.05, -0.05], [-0.06, -0.05, 4.23]]}, {"site": "O1", "mean": -2.45, "tensor": [[-2.2, 0, -0.02], [-0.1, -2.87, 0.04], [-0.01, -0.01, -2.29]]}, {"site": "O2", "mean": -2.48, "tensor": [[-2.42, 0, -0.28], [-0.04, -2.25, -0.12], [-0.27, -0.01, -2.77]]}, {"site": "O3", "mean": -2.48, "tensor": [[-2.42, 0.25, 0.14], [0.26, -2.72, -0.24], [0.1, -0.14, -2.31]]}, {"site": "O4", "mean": -2.5, "tensor": [[-2.51, -0.09, 0.27], [-0.14, -2.19, 0.1], [0.35, 0.03, -2.79]]}, {"site": "O5", "mean": -2.49, "tensor": [[-2.83, 0.24, -0.23], [0.13, -2.34, 0.03], [-0.18, 0.04, -2.32]]}, {"site": "O6", "mean": -2.48, "tensor": [[-2.42, -0.24, 0.15], [-0.22, -2.59, 0.22], [0.18, 0.32, -2.44]]}, {"site": "O7", "mean": -2.46, "tensor": [[-2.19, 0, 0.02], [0.05, -2.51, -0.25], [0.09, -0.29, -2.68]]}, {"site": "O8", "mean": -2.47, "tensor": [[-2.42, -0.18, -0.18], [-0.23, -2.6, -0.25], [-0.27, -0.3, -2.4]]}, {"site": "O9", "mean": -2.47, "tensor": [[-2.2, 0.01, 0.02], [0.05, -2.43, 0.33], [-0.07, 0.27, -2.78]]}, {"site": "O10", "mean": -2.45, "tensor": [[-2.2, 0.03, 0], [0.07, -2.41, 0.26], [-0.08, 0.22, -2.73]]}, {"site": "O11", "mean": -2.48, "tensor": [[-2.49, -0.2, -0.13], [-0.22, -2.53, -0.15], [-0.23, -0.23, -2.4]]}, {"site": "O12", "mean": -2.45, "tensor": [[-2.2, -0.02, 0.01], [0.03, -2.44, -0.23], [0.1, -0.28, -2.72]]}, {"site": "O13", "mean": -2.46, "tensor": [[-2.41, -0.22, 0.1], [-0.2, -2.55, 0.15], [0.14, 0.26, -2.42]]}, {"site": "O14", "mean": -2.45, "tensor": [[-2.73, 0.19, -0.24], [0.09, -2.28, -0.02], [-0.19, -0.01, -2.33]]}, {"site": "O15", "mean": -2.46, "tensor": [[-2.49, -0.07, 0.22], [-0.13, -2.21, 0.05], [0.3, -0.02, -2.68]]}, {"site": "O16", "mean": -2.46, "tensor": [[-2.42, 0.19, 0.09], [0.22, -2.66, -0.3], [0.05, -0.2, -2.3]]}, {"site": "O17", "mean": -2.47, "tensor": [[-2.44, -0.03, -0.29], [-0.07, -2.17, -0.12], [-0.29, -0.04, -2.8]]}, {"site": "O18", "mean": -2.46, "tensor": [[-2.31, 0, -0.02], [-0.1, -2.82, 0.04], [0, -0.01, -2.24]]}, {"site": "O19", "mean": -2.48, "tensor": [[-2.75, 0.07, 0.3], [0.07, -2.32, 0], [0.19, 0.01, -2.36]]}, {"site": "O20", "mean": -2.47, "tensor": [[-2.74, -0.28, -0.08], [-0.18, -2.38, -0.02], [-0.03, -0.02, -2.3]]}, {"site": "O21", "mean": -2.47, "tensor": [[-2.42, 0.25, -0.07], [0.34, -2.67, 0.25], [-0.06, 0.2, -2.32]]}, {"site": "O22", "mean": -2.49, "tensor": [[-2.51, 0.27, -0.06], [0.37, -2.68, 0.26], [-0.05, 0.19, -2.28]]}, {"site": "O23", "mean": -2.46, "tensor": [[-2.72, -0.27, -0.05], [-0.17, -2.37, 0.01], [0.01, 0.02, -2.29]]}, {"site": "O24", "mean": -2.46, "tensor": [[-2.73, 0.09, 0.31], [0.09, -2.33, 0], [0.2, 0.01, -2.31]]}], "infrared_active_frequencies_cm-1": [99, 102, 102, 105, 107, 109, 112, 115, 117, 119, 121, 126, 136, 136, 144, 147, 149, 151, 152, 153, 155, 160, 165, 168, 169, 175, 176, 183, 186, 188, 203, 204, 210, 212, 217, 222, 223, 228, 231, 232, 232, 234, 274, 276, 278, 283, 284, 285, 300, 304, 305, 306, 308, 310, 312, 313, 314, 316, 318, 319, 319, 320, 322, 336, 337, 339, 339, 340, 341, 344, 345, 349, 351, 352, 353, 366, 367, 369, 370, 371, 380, 382, 383, 385, 388, 397, 400, 400, 411, 422, 423, 425, 426, 440, 443, 444, 450, 451, 455, 466, 468, 471, 504, 519, 520, 522, 548, 549, 551, 556, 562, 564, 576, 578, 582, 583, 585], "permittivity_that_each_adds": [0.0, 0.0, 0.0, 0.01, 0.0, 0.0, 0.0, 0.0, 0.0, 0.0, 0.0, 0.01, 0.0, 0.0, 0.02, 0.0, 0.0, 0.01, 0.0, 0.01, 0.01, 0.01, 0.02, 0.01, 0.01, 0.01, 0.01, 0.01, 0.0, 0.01, 0.01, 0.0, 0.02, 0.01, 0.01, 0.01, 0.02, 0.01, 0.01, 0.03, 0.04, 0.01, 0.25, 0.43, 0.2, 1.04, 1.05, 0.85, 0.12, 0.14, 0.26, 0.02, 0.31, 0.08, 0.23, 0.02, 0.05, 0.01, 0.29, 0.23, 0.27, 0.29, 0.02, 0.04, 0.01, 0.01, 0.0, 0.0, 0.0, 0.01, 0.0, 0.81, 0.52, 0.4, 0.86, 0.01, 0.0, 0.01, 0.0, 0.0, 0.01, 0.0, 0.0, 0.0, 0.0, 0.03, 0.02, 0.02, 0.0, 0.0, 0.0, 0.0, 0.0, 0.01, 0.02, 0.02, 0.0, 0.0, 0.0, 0.0, 0.0, 0.0, 0.0, 0.0, 0.0, 0.0, 0.03, 0.03, 0.03, 0.0, 0.0, 0.0, 0.0, 0.0, 0.0, 0.0, 0.0], "other_optical_frequencies_cm-1": [], "highest_polar_longitudinal_frequency_cm-1": 619}, "structure": {"cell": {"a": 9.228, "b": 9.244, "c": 9.245, "alpha": 109.54, "beta": 109.39, "gamma": 109.44}, "sites": [["Gd", "1a", 0, 0, 0], ["Gd", "1a", 0.0315, 0.749, 0.2183], ["Gd", "1a", 0.3143, 0.7803, 0.0315], ["Gd", "1a", 0.7489, 0.2802, 0.9668], ["Gd", "1a", 0.8125, 0.7807, 0.5308], ["Y", "1a", 0.0319, 0.2493, 0.716], ["Y", "1a", 0.065, 0.5633, 0.5007], ["Y", "1a", 0.2503, 0.2829, 0.4686], ["Y", "1a", 0.2818, 0.0312, 0.7486], ["Y", "1a", 0.283, 0.5313, 0.2512], ["Y", "1a", 0.4971, 0.4965, 0.9981], ["Y", "1a", 0.5307, 0.8125, 0.7818], ["Y", "1a", 0.5318, 0.3134, 0.2823], ["Y", "1a", 0.5645, 0.0647, 0.4996], ["Y", "1a", 0.7793, 0.5295, 0.7479], ["Y", "1a", 0.782, 0.032, 0.2505], ["O", "1a", 0.011, 0.3024, 0.4891], ["O", "1a", 0.0134, 0.488, 0.2212], ["O", "1a", 0.0224, 0.0033, 0.2646], ["O", "1a", 0.0449, 0.8022, 0.4822], ["O", "1a", 0.0487, 0.7673, 0.9748], ["O", "1a", 0.055, 0.0452, 0.7913], ["O", "1a", 0.2385, 0.4962, 0.9794], ["O", "1a", 0.2532, 0.2635, 0.2114], ["O", "1a", 0.2717, 0.7927, 0.7793], ["O", "1a", 0.2926, 0.2701, 0.7174], ["O", "1a", 0.3157, 0.8015, 0.2938], ["O", "1a", 0.3243, 0.5628, 0.5211], ["O", "1a", 0.5089, 0.0179, 0.7049], ["O", "1a", 0.5105, 0.2914, 0.5208], ["O", "1a", 0.5167, 0.2577, 0.0189], ["O", "1a", 0.5449, 0.0649, 0.2408], ["O", "1a", 0.5501, 0.5704, 0.2779], ["O", "1a", 0.5549, 0.7594, 0.0105], ["O", "1a", 0.7365, 0.7567, 0.7376], ["O", "1a", 0.7474, 0.5405, 0.9865], ["O", "1a", 0.7709, 0.9916, 0.4775], ["O", "1a", 0.7888, 0.0697, 0.0213], ["O", "1a", 0.8123, 0.5172, 0.5094], ["O", "1a", 0.8236, 0.3031, 0.7574]], "relaxed_in": "r²SCAN", "starting_structure": "a guess, made by putting other elements into another crystal's structure, and relaxing or resizing it with learned potentials"}, "ground_state": {"method": "r²SCAN", "program": "dft", "energy_above_hull_meV_per_atom": 1, "magnetic_order": "ferrimagnetic", "kind_of_order_is_decided_in_this_method": false}, "notes_on_the_results": {"notes": ["Of the 9.42 that the ions add to the mean permittivity, 1.05 comes from the vibration at 284 cm⁻¹ (kinetic energy 64% O and 33% Y), 1.04 from that at 283 cm⁻¹ (76% O and 22% Y) and 0.86 from that at 353 cm⁻¹ (89% O). The lowest vibration that adds 0.1 or more is at 274 cm⁻¹ (66% Y, 17% O and 17% Gd), and adds 0.25. The polar vibrations' mean frequency, weighted by what each adds and taken over inverse squares, is 304 cm⁻¹. That leaves out those under 165 cm⁻¹, which together add only 0.10.", "The lowest optical vibration's kinetic energy is 71% Gd and 22% Y, and the highest one's 97% O.", "For comparison, the crystal was relaxed again and calculated wholly in PBEsol. Its volume there is 2.0% smaller. Its gap on the k-mesh is then 3.49 eV. That gives a mean electronic permittivity of 4.22 and a static one of 14.0, with the lowest vibration at 98 cm⁻¹. That relaxation, and any run in PBEsol with phonons or Berry phases, count in this record's times, but not in its values.", "The remaining notes are on the crystal's structure and ground state.", "The magnetic order is undecided, since the lowest states are too close to rank with confidence.", "The gap depends on the order: in r²SCAN and on the same k-points, another state, with opposed spins and no net moment, has a gap that is 0.05 eV wider."]}, "run_times": {"this_property": ["r²SCAN finite-difference Γ-point phonons with their ground state (40 atoms, 3×3×3 k-mesh, spin-polarised): 2.0 h on 16 vCPUs (AMD EPYC).", "r²SCAN single point with Berry-phase polarisation, 241 runs (40 atoms, 3×3×3 k-mesh, spin-polarised): 40 to 65 s each on 16 vCPUs (AMD EPYC), summing to 3.5 h.", "HSE06 single point (40 atoms, 8 k-points, spin-polarised): 90 s on 16 vCPUs (AMD EPYC).", "HSE06 DFPT permittivity and Born charges with their ground state (40 atoms, 8 k-points, further k-points of its own for the field's response, spin-polarised): 16 min on 32 vCPUs (AMD EPYC).", "PBEsol single point, 2 runs (40 atoms, spin-polarised): 35 s (3×3×3 k-mesh) and 73 s (4×4×4 k-mesh) on 16 vCPUs (AMD EPYC).", "PBEsol relaxation (40 atoms, 3×3×3 k-mesh, spin-polarised, 6 steps): 65 s on 16 vCPUs (AMD EPYC).", "PBEsol single point with band energies, 3 runs (40 atoms, 4×4×4 k-mesh, spin-polarised): from 97 s (bands at 15 k-points) to 2.7 min (bands at 81 k-points) on 16 vCPUs (AMD EPYC), summing to 6.4 min.", "PBEsol DFPT Γ-point phonons, permittivity and Born charges with their ground state (40 atoms, 3×3×3 k-mesh, further k-points of its own for the field's response, spin-polarised): 37 min on 16 vCPUs (AMD EPYC).", "Together these used 111 vCPU-hours."]}}